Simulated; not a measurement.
{"formula": "TlCoGaF6", "space_group": "C2", "property": "band gap", "method": {"name": "HSE06, without phonons or spin–orbit coupling, but for the values that name the coupling", "program": "dft", "known_error": "In our tests on 44 magnetic insulators of 3d metals, HSE06 missed the measured gap, mostly an edge of absorption, by 0.7 eV on average, and was usually too wide."}, "notes": ["Excitations within a partly filled d shell can absorb light far below this gap.", "That is with the moments along c, and is only an estimate, since a magnet's band edges may be other states in the two methods.", "Coordinates of k are in the reciprocal axes of the conventional cell.", "The remaining notes are on the crystal's structure and ground state.", "The crystal's structure is within 0.1 Å of space group P312.", "r²SCAN+U can choose the wrong magnetic order, or give one to a crystal that really has none.", "With a U, an order of the d orbitals can distort a crystal far more than it really does."], "caution": "The crystal's structure or ground state is in some doubt; see the notes after the results.", "structure": {"cell": {"a": 5.298, "b": 9.161, "c": 6.025, "beta": 90.16}, "sites": [["Tl", "2a", 0, 0, 0], ["Co", "2b", 0, 0.6671, 0.5], ["Ga", "2b", 0, 0.3337, 0.5], ["F", "4c", 0.1159, 0.4899, 0.6809], ["F", "4c", 0.1724, 0.1934, 0.6777], ["F", "4c", 0.2041, 0.8166, 0.6766]], "relaxed_in": "r²SCAN+U (U = 2.3 eV on Co)", "starting_structure": "a calculated one from the Alexandria database"}, "values": {"band_gap_eV": 5.12, "gap_type": "direct", "valence_top_at": "zone-boundary point k = (0, 1, 0.5)", "conduction_bottom_at": "zone-boundary point k = (0, 1, 0.5)", "least_direct_gap_eV": 5.12, "band_gap_with_spin_orbit_eV": 5.12, "sizes_of_the_largest_moments_within_atomic_spheres_μB": {"Co": 2.66}}, "ground_state": {"method": "r²SCAN+U", "program": "dft", "energy_above_hull_meV_per_atom": 27, "band_gap_eV": 3.96, "band_gap_with_spin_orbit_eV": 3.96, "magnetic_order": "ferromagnetic", "kind_of_order_is_decided_in_this_method": false}, "notes_on_the_results": {"notes": ["Both edges belong to the minority spin.", "The conduction bands are as low at the zone-boundary point k = (0, 0, 0.5), to within 0.01 eV.", "Spin–orbit coupling doesn't change the gap in r²SCAN+U on this structure, and so is taken not to change HSE06's.", "The remaining notes are on the crystal's structure and ground state.", "The crystal's relaxation began in space group P312 with 9 atoms in the primitive cell, and didn't keep that symmetry.", "The magnetic order is undecided, since the lowest states are too close to rank with confidence."]}, "run_times": {"this_property": ["HSE06 single point with band energies (9 atoms, 32 k-points, bands at 2 k-points, spin-polarised): 36 s on 16 vCPUs (AMD EPYC)."]}}